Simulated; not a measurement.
{"formula": "Tl2PbPaCl8", "space_group": "Pmmm", "property": "effective masses", "method": {"name": "r²SCAN+rVV10 without spin–orbit coupling or phonons, as the bare bands' conductivity masses, averaged over each edge's carriers at 300 K", "program": "The DFT code and BoltzTraP2 26.3.1"}, "notes": ["A carrier's mass is the harmonic mean over directions.", "The distance to the next band is the least at one k-point, among the states within 0.1 eV of the edge.", "The moments are held in their order, which a real crystal may have lost at 300 K. Another order, even of nearly the same energy, can halve or double a heavy mass.", "Values are capped at 50 mₑ. A heavier mass is only rough, and the interpolation's noise can make it far too light.", "In reality an actinide's 5f bands are much changed by spin–orbit coupling and by correlation, which are left out, so the figures for any edge that is made of them are only a rough guide.", "The remaining notes are on the crystal's structure and ground state.", "Few compounds of Pa have been made, so a missing competing phase is likelier than usual.", "A partly filled 5f shell has several states in r²SCAN, and a calculation can end in one that is up to 0.1 eV per atom above the lowest, with another gap and another ranking of the magnetic orders.", "r²SCAN puts the filled 5f levels of protactinium too high and the empty ones too low, so the real gap may be much wider than r²SCAN's, as it was by 1.5 to 2 eV in our tests of three dioxides.", "With spin–orbit coupling a gap in r²SCAN+rVV10 is usually too narrow, so it needn't be nearer the real one than the gap without.", "r²SCAN+rVV10 can choose the wrong magnetic order, or give one to a crystal that really has none."], "caution": "Some of these results are doubtful; see the notes after them.", "values": {"electron_mass_mₑ": "over 50", "electron_masses_by_direction_mₑ": {"along b": 40, "along a": "over 50", "along c": "over 50"}, "electron_density_of_states_mass_mₑ": 15, "effective_density_of_conduction_states_at_300_K_per_cm3": 1.4e+21, "distance_to_the_next_conduction_band_of_its_spin_eV": 0.04, "hole_mass_mₑ": 46, "hole_masses_by_direction_mₑ": {"along a": 16, "along c": "over 50", "along b": "over 50"}, "hole_density_of_states_mass_mₑ": 16, "effective_density_of_valence_states_at_300_K_per_cm3": 1.6e+21, "distance_to_the_next_valence_band_of_its_spin_eV": 1.41}, "structure": {"cell": {"a": 4.849, "b": 7.487, "c": 9.674}, "sites": [["Tl", "2q", 0, 0, 0.2436], ["Pb", "1f", 0.5, 0.5, 0], ["Pa", "1h", 0.5, 0.5, 0.5], ["Cl", "2m", 0, 0.2681, 0], ["Cl", "2n", 0, 0.2944, 0.5], ["Cl", "4v", 0.5, 0.2816, 0.2738]], "relaxed_in": "r²SCAN+rVV10", "starting_structure": "a calculated one from the Alexandria database"}, "ground_state": {"method": "r²SCAN+rVV10", "program": "dft", "energy_above_hull_meV_per_atom": 62, "magnetic_order": "antiferromagnetic"}, "notes_on_the_results": {"notes": ["Electrons: 39.7 mₑ along b, 55 along a and 220 along c, with a harmonic mean of 62. Their density-of-states mass, with all bands and valleys, is 14.9 mₑ. At the edge's own wavevector, the next band of its spin lies 0.10 eV higher. Among the states within 0.1 eV of the edge, that vertical distance falls to about 0.04 eV.", "Holes: 15.5 mₑ along a, 15000 along c and over 100000 along b, with a harmonic mean of 46.5. Their density-of-states mass, with all bands and valleys, is 16.0 mₑ. At the edge's own wavevector, the next band of its spin lies 1.67 eV lower. Among the states within 0.1 eV of the edge, that vertical distance falls to about 1.41 eV.", "The gap of these bands, 0.90 eV, is well under HSE06's, 3.08, so their edges may be other states than the real ones, or have other shapes.", "The magnetic cell is twice as large as the crystal's primitive cell. That folds the bands, so the next band can be the same one, brought from another wavevector.", "The remaining notes are on the crystal's structure and ground state.", "The crystal's relaxation began in space group P2/m with 12 atoms in the primitive cell, and ended within 0.03 Å of the higher symmetry of space group Pmmm.", "The ground state's moments on protactinium are the spins alone, without the orbital moments that spin–orbit coupling brings. The real moments on protactinium, and their order, may be quite different, or they may vanish."], "on_the_method": {"known_error": "We have no test on magnets or on bands as narrow as its electrons' and holes', whose masses depend strongly on the functional, and whose real carriers often hop as small polarons."}}, "run_times": {"this_property": ["r²SCAN+rVV10 single point with band energies, 5 runs (24 atoms, 63 k-points, spin-polarised): from 37 s (bands at 2 k-points) to 3.7 min (bands at 320 k-points) on 16 vCPUs (Intel Xeon), summing to 9.6 min.", "BoltzTraP2, band interpolation and Boltzmann transport (24 atoms, 10 bands, 32 irreducible k-points): 5 s on 4 vCPUs (AMD EPYC).", "Together these used 2.6 vCPU-hours."]}}